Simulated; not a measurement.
{"formula": "La4PTeS2", "space_group": "P2/m", "property": "plasma frequency and Fermi velocity", "method": {"name": "r²SCAN+rVV10", "program": "The DFT code and BoltzTraP2 26.3.1", "known_error": "In our tests on 28 metals, its plasma frequencies missed the measured ones by 13% in the median and were mostly too high, most of all in the magnets Fe and FeSn, at 1.7 and 2.6 times the measured."}, "notes": ["BoltzTraP2 interpolated the bands from 1921 irreducible k-points. The sums over the Fermi surface are at 300 K, without spin–orbit coupling. The plasma frequency is Drude's, unscreened. All electrons are taken to have one mean free path λ, which isn't calculated. Correlations that make electrons heavier are left out."], "values": {"plasma_frequency_eV": 3.22, "rms_fermi_velocity_1e5_m_per_s": 5.06, "resistivity_times_mean_free_path_1e-16_ohm_m2": 25.2, "lowest_plasma_frequency_eV": 2.63, "highest_plasma_frequency_eV": 3.52, "resistivity_times_mean_free_path_along_best_axis_1e-16_ohm_m2": 21.8, "resistivity_times_mean_free_path_along_worst_axis_1e-16_ohm_m2": 35.3}, "structure": {"cell": {"a": 7.373, "b": 4.26, "c": 7.528, "beta": 109.21}, "sites": [["La", "2m", 0.2698, 0, 0.7766], ["La", "2n", 0.2554, 0.5, 0.2335], ["P", "1a", 0, 0, 0], ["Te", "1f", 0, 0.5, 0.5], ["S", "1e", 0.5, 0.5, 0], ["S", "1g", 0.5, 0, 0.5]], "relaxed_in": "r²SCAN+rVV10", "starting_structure": "a calculated one from the Alexandria database"}, "ground_state": {"method": "r²SCAN+rVV10", "program": "dft", "energy_above_hull_meV_per_atom": 43, "magnetic_order": "none"}, "notes_on_the_results": {"notes": ["The plasma frequency is 3.52 eV along b, 3.44 at 8° from a and 2.63 at 8° from the normal to the ab plane, with a root mean square of 3.22. On their own k-mesh, these sums have 0.43 states per eV and atom at the Fermi level.", "The resistivity times λ is 21.8 × 10⁻¹⁶ Ω m² along b, 22.3 at 10° from a and 35.3 at 10° from the normal to the ab plane, with a harmonic mean of 25.2."]}, "run_times": {"this_property": ["r²SCAN+rVV10 single point with band energies, 7 runs (8 atoms, 224 k-points): from 11 s (bands at 275 k-points) to 56 s (bands at 1,921 k-points) on 16 vCPUs (AMD EPYC), summing to 2.5 min.", "BoltzTraP2, band interpolation and Boltzmann transport, 4 runs (8 atoms, 4 bands): from 4 s (100 irreducible k-points) to 16 s (1,921 irreducible k-points) on 4 vCPUs (AMD EPYC), summing to 28 s.", "Together these used 42 vCPU-minutes."]}}